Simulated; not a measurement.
{"formula": "Sc4Co2NiGa", "space_group": "R-3m", "property": "magnetic ground state among collinear orders", "method": {"name": "r²SCAN", "program": "dft", "known_error": "On metals of V to Ni other than oxides and halides in our tests, it told rightly whether a magnet has a net moment or is an antiferromagnet in 82 of 96, made strong magnets' net moments 14% too large on average, and gave moments to 13 of 22 that have no magnetic order. Its competing phases and elements may have used any of our builds. Put on one zero, their energies agreed within 0.13 meV per atom in nine of ten, but about one magnetic run in fifty ended in another state."}, "notes": ["The moments are spins alone, and a site's is that within a sphere whose radius is about 0.4 of its atom's shortest bond.", "A label such as Sc1 counts that element's sites, in the structure's order.", "The polarisation is averaged over about 0.1 eV.", "Moments that are too large can reverse the polarisation's sign, as they do in iron.", "r²SCAN puts the magnetic metals Cr, Fe and Co too low in energy beside many of their compounds, so one that has been made can seem unstable, most of all where that element is among its competing phases.", "In our tests r²SCAN made most magnetic metals' net moments too large, a few by over half. A weak moment can be several times too large, and even a large one may not be real."], "caution": "Some of these results are doubtful; see the notes after them.", "structure": {"cell": {"a": 4.537, "c": 22.268}, "sites": [["Sc", "6c", 0, 0, 0.1215], ["Sc", "6c", 0, 0, 0.3723], ["Co", "6c", 0, 0, 0.2485], ["Ni", "3a", 0, 0, 0], ["Ga", "3b", 0, 0, 0.5]], "relaxed_in": "r²SCAN", "starting_structure": "a calculated one from the Alexandria database"}, "values": {"magnetic_order": "ferromagnetic", "kind_of_order_is_decided_in_this_method": true, "net_moment_μB_per_formula_unit": 1.77, "magnetisation_T": 0.16, "site_moments_μB": {"Sc1": -0.23, "Sc2": -0.2, "Co": 1.52, "Ni": 0.55, "Ga": 0.05}, "spin_polarisation_at_fermi_level_percent": 0, "list_of_orders": [{"order": "parallel spins", "energy_meV_per_magnetic_atom": 0}, {"order": "spins opposed in none of the Co–Ni pairs at 3.23 Å and all of the Co–Co pairs at 4.49 Å", "energy_meV_per_magnetic_atom": 8.9}, {"order": "spins opposed in 1/3 of the Co–Ni pairs at 3.23 Å and 1/3 of the Co–Co pairs at 4.49 Å (0.2 μB on Ni)", "energy_meV_per_magnetic_atom": 29}]}, "ground_state": {"method": "r²SCAN", "program": "dft", "energy_above_hull_meV_per_atom": 18}, "notes_on_the_results": {"notes": ["By their coarse meshes of k-points, the list's energies can be several meV off.", "This is the lowest state found from 12 collinear starts. The list's distances and energies, per Co or Ni atom, are from rougher runs with fewer k-points, on the structure relaxed from parallel spins. With the two compared states relaxed and with the full k-points, the best other state lies 7.4 meV per Co or Ni atom higher. The list leaves out further states, from +38 up."]}}